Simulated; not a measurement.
{"formula": "HoMnCu4P3", "space_group": "Pnma", "property": "magnetic ground state among collinear orders", "method": {"name": "r²SCAN", "program": "our DFT code", "known_error": "On metals of V to Ni other than oxides and halides in our tests, it told rightly whether a magnet has a net moment or is an antiferromagnet in 82 of 96, made strong magnets' net moments 14% too large on average, and gave moments to 13 of 22 that have no magnetic order. Its competing phases and elements may have used any of our builds. Put on one zero, their energies agreed within 0.13 meV per atom in nine of ten, but about one magnetic run in fifty ended in another state."}, "notes": ["The moments are spins alone, and a site's is that within a sphere whose radius is about 0.4 of its atom's shortest bond.", "A label such as Cu1 counts that element's sites, in the structure's order.", "Ho is calculated as trivalent, with its 4f electrons held in the core, so their moment and levels are left out. Its PAW file is pslibrary's, regenerated with an added f projector that was set by agreement with VASP.", "Plain r²SCAN's moments in the antiferromagnetic metals that we tested were about right where the measured ones are large, but 1 to 2 μB too high where those are about 2 μB or less. Plain r²SCAN also gives moments, small or large, to many metals that have no magnetic order."], "caution": "Some of these results are doubtful; see the notes after them.", "values": {"magnetic_order_without_4f_moments": "antiferromagnetic", "kind_of_order_is_decided_in_this_method": true, "net_moment_without_4f_moments_μB_per_formula_unit": 0.0, "site_moments_without_4f_moments_μB": {"Mn": [3.89, -3.89], "Cu1": [0.04, -0.04]}, "list_of_orders": [{"order": "the ground state's order (spins opposed in none of the Mn–Mn pairs at 3.76 Å, all at 4.90 Å, none at 6.37 Å and all at 6.59 Å)", "energy_meV_per_magnetic_atom": -96}, {"order": "spins opposed in none of the Mn–Mn pairs at 3.76 Å, all at 4.90 Å, all at 6.37 Å and all at 6.59 Å", "energy_meV_per_magnetic_atom": -92}, {"order": "spins opposed in none of the Mn–Mn pairs at 3.76 Å, all at 4.90 Å, half at 6.37 Å and all at 6.59 Å", "energy_meV_per_magnetic_atom": -90}, {"order": "spins opposed in none of the Mn–Mn pairs at 3.76 Å, all at 4.90 Å, half at 6.37 Å and none at 6.59 Å", "energy_meV_per_magnetic_atom": -85}, {"order": "spins opposed in all of the Mn–Mn pairs at 3.76 Å, half at 4.90 Å, all at 6.37 Å and half at 6.59 Å", "energy_meV_per_magnetic_atom": -60}, {"order": "parallel spins", "energy_meV_per_magnetic_atom": 0}]}, "structure": {"cell": {"a": 12.551, "b": 3.761, "c": 10.81}, "sites": [["Ho", "4c", 0.2084, 0.25, 0.0792], ["Mn", "4c", 0.4811, 0.25, 0.208], ["Cu", "4c", 0.1789, 0.25, 0.7838], ["Cu", "4c", 0.1956, 0.25, 0.3701], ["Cu", "4c", 0.435, 0.25, 0.9597], ["Cu", "4c", 0.4943, 0.25, 0.5878], ["P", "4c", 0.122, 0.25, 0.5784], ["P", "4c", 0.3709, 0.25, 0.755], ["P", "4c", 0.3847, 0.25, 0.4053]], "relaxed_in": "r²SCAN", "starting_structure": "a calculated one from the Materials Project"}, "ground_state": {"method": "r²SCAN", "program": "our DFT code", "energy_above_hull_meV_per_atom": 0}, "notes_on_the_results": {"notes": ["By their coarse meshes of k-points, the list's energies can be several meV off.", "Spins are parallel out to 3.76 Å, and opposed in all of the Mn–Mn pairs at 4.90 Å and in none at 6.34 Å. The spins form alternating (010) layers, 1.9 Å apart.", "This is the lowest state found from 12 collinear starts. The list's distances and energies, per Mn, are from rougher runs with fewer k-points, on the structure relaxed from parallel spins. With the two compared states relaxed and with the full k-points, this state lies 100 meV per Mn below parallel spins. The list leaves out further states, from −56 up.", "The ground state's bands, in r²SCAN, touch or overlap only slightly, and that functional can close a real gap."]}}